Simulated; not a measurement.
{"formula": "SiC", "space_group": "P6_3mc", "property": "a dopant's or impurity's charge states, levels and formation energy", "of": {"defect": "Ni on Si's site", "site": ["Si", "2b", "1/3", "2/3", 0.2501]}, "series": ["Guests on Si's site in SiC (P6_3mc)", "Ni on Si's site in different crystals"], "results": {"r²SCAN": {"method": {"name": "r²SCAN supercell at one k-point, searched from several starting structures in PBEsol, corrected for its size, and set against HSE06's band edges, with the energies of the states that are stable or nearly so from a larger supercell of 184 atoms", "program": "VASP 6.6.1 for the supercells and the alignment of the band edges, and our DFT code for the host's permittivities, gap in HSE06 and competing phases, with our own scripts for the search, the relaxations and the size correction", "known_error": "As it's run here, against 45 measured levels of 3d metals on a site (19 in Si or Ge), this method was 0.21 eV off on average, or 17% of the gap (101% at worst), and mostly too high, where guessing mid-gap is 24% off. Any that it didn't find in the gap (8) count as at its edge. That missed our pass mark, since it often mistook the change from one guest to another. As it's run here, 30 levels of 3d metals were 0.19 eV from measured ones on average, or 22% of their mean depth, and mostly too high. Any that it didn't find in the gap (1) count as at its edge. The tests of the method as it's run here weren't blind: the calculation, and our rules for which values count, were refined after results on those cases had been seen, though nothing was fitted to them. With earlier builds and no larger supercell, a blind test passed our mark on 28 levels of Ti to Cu, nearly all in tetrahedral semiconductors, whose depths were 0.18 eV from measured ones on average (21% of the mean depth), though both in gaps of over 3.5 eV were 0.8 eV too high. Formation energies were checked only for 8 interstitial 3d metals in Si, and were 0.43 eV (16%) from measured ones on average, and mostly too low.", "formation_energies": "They are VASP's, all lowered by 0.05 eV, which is our DFT code's difference from it on single points at a charge of −1, each with its own elements. That is because VASP's PAW files here are lighter."}, "values": {"host_band_gap_in_HSE06_eV": 3.14, "stable_charges": [2, 1, 0, -1, -2], "transition_levels": [{"charges": "+2/+1", "above_valence_band_eV": 0.34, "below_conduction_band_eV": 2.79}, {"charges": "+1/0", "above_valence_band_eV": 0.82, "below_conduction_band_eV": 2.32}, {"charges": "0/-1", "above_valence_band_eV": 1.26, "below_conduction_band_eV": 1.87}, {"charges": "-1/-2", "above_valence_band_eV": 2.64, "below_conduction_band_eV": 0.49}], "formation_energy_with_fermi_level_at_valence_band_top_eV": {"+2": 3.12, "+1": 3.47, "0": 4.28, "-1": 5.55, "-2": 8.19, "-3": 11.88}, "formation_energy_with_fermi_level_in_mid_gap_eV": 3.98, "growth_for_these_energies": {"favours_the_defect": "most", "chemical_potentials_from_elements_at_0_K_eV": {"Ni": -0.49, "Si": -0.59}, "in_equilibrium_with": ["elemental C", "solid Ni₂Si from the Materials Project"]}, "unpaired_electrons": {"+2": 0, "+1": 1, "0": 2, "-1": 3, "-2": 2}, "capture_of_a_carrier": {"charge_before": 0, "captures": "electron", "zero_phonon_line_eV": 1.87, "relaxation_energy_eV": 0.27, "mean_phonon_energy_meV": 85, "huang_rhys_factor": 3.1, "classical_barrier_to_nonradiative_capture_eV": 2.42, "emission_peak_if_radiative_eV": 1.61, "emission_width_at_300_K_eV": 0.37}}, "bader_charges": {"method": "Bader's partition of r²SCAN's density in our DFT code, on VASP's structures and spins, in units of e. They are usually much smaller than formal charges.", "by_the_cell's_charge": {"+2": {"guest": 0.74, "atom_that_it_replaces": 2.89, "nearest_neighbours": [{"element": "C", "count": 4, "mean_charge": -2.16, "in_the_perfect_crystal": -2.89}]}, "+1": {"guest": 0.75, "atom_that_it_replaces": 2.89, "nearest_neighbours": [{"element": "C", "count": 4, "mean_charge": -2.28, "in_the_perfect_crystal": -2.89}]}, "0": {"guest": 0.77, "atom_that_it_replaces": 2.89, "nearest_neighbours": [{"element": "C", "count": 4, "mean_charge": -2.41, "in_the_perfect_crystal": -2.89}]}, "−1": {"guest": 0.81, "atom_that_it_replaces": 2.89, "nearest_neighbours": [{"element": "C", "count": 4, "mean_charge": -2.56, "in_the_perfect_crystal": -2.89}]}, "−2": {"guest": 0.74, "atom_that_it_replaces": 2.89, "nearest_neighbours": [{"element": "C", "count": 4, "mean_charge": -2.68, "in_the_perfect_crystal": -2.89}]}}}, "second_code": {"method": "Our DFT code repeated the stable states in r²SCAN as single points on VASP's structures and spins, with its own PAW files and its own energies of the elements. It then searched each for a lower electronic state, with the spin free and the atoms held. The structures, the band edges, any change in a larger supercell and any hydrogen-like estimate are taken from the first calculation, so those aren't checked.", "levels_above_valence_band": {"(+2/+1)": {"VASP_eV": 0.34, "dft_eV": 0.35, "difference_as_percent_of_the_gap": 0.2}, "(+1/0)": {"VASP_eV": 0.82, "dft_eV": 0.81, "difference_as_percent_of_the_gap": -0.2}, "(0/−1)": {"VASP_eV": 1.26, "dft_eV": 1.25, "difference_as_percent_of_the_gap": -0.5}, "(−1/−2)": {"VASP_eV": 2.64, "dft_eV": 2.63, "difference_as_percent_of_the_gap": -0.4}}, "formation_energy_from_the_elements_in_mid_gap": {"VASP_eV": 4.12, "dft_eV": 4.07, "difference_as_percent": -1.1}, "search_by_charge": {"+2": "It found no state more than 0.05 eV lower.", "+1": "It found no state more than 0.05 eV lower.", "0": "It found no state more than 0.05 eV lower.", "−1": "It found no state more than 0.05 eV lower.", "−2": "It found no state more than 0.05 eV lower."}}, "g0w0": {"method": "Our DFT code ran G₀W₀ from r²SCAN, without spin–orbit coupling, on the host's own cell, with a k-mesh of 6×6×2, and on the defect's closed shells, with the supercell's 96 sites and one k-point. A closed shell's quasiparticle gives the level with the atoms held, and our own code corrects that for the cell's size, taking its charge as a point. VASP's energy of the relaxation that follows is added where an electron leaves, and subtracted where one arrives. A level that takes several electrons at once is the mean of its steps. These levels weren't converged in the cell's size or checked against measurements, and a d or f level can depend strongly on the functional from which G₀W₀ starts.", "host's_gap_eV": 3.47, "levels": {"(+2/+1)": {"r²SCAN's_level_as_percent_of_HSE06's_gap": 11, "G₀W₀'s_level_above_its_valence_band_eV": 0.32, "as_percent_of_its_gap": 9, "steps": [{"from_charge": 2, "to_charge": 1, "G₀W₀'s_level_with_the_atoms_held_eV": 0.49, "r²SCAN's_relaxation_energy_eV": 0.26, "change_in_a_larger_supercell_eV": 0.09}]}}}}, "HSE06": {"method": {"name": "HSE06 supercell at one k-point, with the atoms relaxed from where r²SCAN left them after a search in PBEsol, and corrected for its size, with r²SCAN's changes of energy in a larger supercell of 184 atoms", "program": "Our DFT code, after the semilocal runs in VASP 6.6.1, with our own scripts for the search, the relaxations and the size correction", "known_error": "As it's run here, against 45 measured levels of 3d metals on a site (19 in Si or Ge), this method was 0.18 eV off on average, or 16% of the gap (101% at worst), where guessing mid-gap is 24% off. Any that it didn't find in the gap (7) count as at its edge. That missed our pass mark, since it often mistook the change from one guest to another. As it's run here, 30 levels of 3d metals were 0.18 eV from measured ones on average, or 21% of their mean depth. Any that it didn't find in the gap (5) count as at its edge. The tests of the method as it's run here weren't blind: the calculation, and our rules for which values count, were refined after results on those cases had been seen, though nothing was fitted to them."}, "values": {"host_band_gap_eV": 3.14, "stable_charges": [1, 0, -1, -2], "transition_levels": [{"charges": "+1/0", "above_valence_band_eV": 0.41, "below_conduction_band_eV": 2.73}, {"charges": "0/-1", "above_valence_band_eV": 0.85, "below_conduction_band_eV": 2.29}, {"charges": "-1/-2", "above_valence_band_eV": 2.28, "below_conduction_band_eV": 0.86}], "capture_of_a_carrier": {"charge_before": -2, "captures": "hole", "zero_phonon_line_eV": 2.28, "relaxation_energy_eV": 0.3, "mean_phonon_energy_meV": 91, "huang_rhys_factor": 3.2, "classical_barrier_to_nonradiative_capture_eV": 3.3, "emission_peak_if_radiative_eV": 1.98, "emission_width_at_300_K_eV": 0.4}}}, "DD-RSH-CAM": {"method": {"name": "DD-RSH-CAM supercell at one k-point, with the atoms relaxed from where r²SCAN left them after a search in PBEsol, and also from where the other hybrid did, and corrected for its size, with r²SCAN's changes of energy in a larger supercell of 184 atoms", "program": "Our DFT code, after the semilocal runs in VASP 6.6.1, with our own scripts for the search, the relaxations and the size correction", "known_error": "As it's run here, against 42 measured levels of 3d metals on a site (19 in Si or Ge), this method was 0.23 eV off on average, or 19% of the gap (89% at worst), where guessing mid-gap is 24% off. Any that it didn't find in the gap (7) count as at its edge. That missed our pass mark, since it often mistook the change from one guest to another. It gave no value for 3 more. As it's run here, 27 levels of 3d metals were 0.44 eV from measured ones on average, or 51% of their mean depth. We count that as a miss. Any that it didn't find in the gap (7) count as at its edge. It gave no value for 3 more, which may be the harder ones. The tests of the method as it's run here weren't blind: the calculation, and our rules for which values count, were refined after results on those cases had been seen, though nothing was fitted to them."}, "values": {"host_band_gap_eV": 3.34, "stable_charges": [1, 0, -1, -2], "transition_levels": [{"charges": "+1/0", "above_valence_band_eV": 0.45, "below_conduction_band_eV": 2.89}, {"charges": "0/-1", "above_valence_band_eV": 0.78, "below_conduction_band_eV": 2.56}, {"charges": "-1/-2", "above_valence_band_eV": 1.94, "below_conduction_band_eV": 1.4}], "capture_of_a_carrier": {"charge_before": -2, "captures": "hole", "zero_phonon_line_eV": 1.94, "relaxation_energy_eV": 0.38, "mean_phonon_energy_meV": 89, "huang_rhys_factor": 4.2, "classical_barrier_to_nonradiative_capture_eV": 1.63, "emission_peak_if_radiative_eV": 1.57, "emission_width_at_300_K_eV": 0.44}}}}, "agreement": "The functionals r²SCAN, HSE06 and DD-RSH-CAM agree that this defect can turn positive (a donor level) or negative (an acceptor level), but not on its charges: in r²SCAN it is stable at a charge of +2, +1, 0, −1 and −2; in HSE06 and DD-RSH-CAM at +1, 0, −1 and −2. A level counts here however deep it is, and needn't dope the crystal. Of the levels that can be compared, (−1/−2) differs most: r²SCAN, HSE06 and DD-RSH-CAM put it 84%, 73% and 58% of the way up their gaps, and differ by 26% of the gap. These results aren't independent: the hybrids start from r²SCAN's structures and spins, or from each other's, and try no other charge, and r²SCAN takes HSE06's band edges.", "formation_energy_from_the_elements_in_mid_gap": {"about": "The guest comes from its element at 0 K, and any atom that it replaces returns to its own, so no compound limits their chemical potentials. The Fermi level is in the middle of HSE06's gap, and each method has its own lowest charge there. The elements have r²SCAN's structures and magnetic orders in each method, but for weak moments and moves worth under 0.05 eV, and any change that r²SCAN found in a larger supercell is added in each. Unless it's noted otherwise, the r²SCAN and rev-vdW-DF2 values are VASP's, shifted by our DFT code's difference from it on single points in r²SCAN. The HSE06 value comes from the same code and supercells as its levels, with no dispersion forces. The rev-vdW-DF2 value comes from single points in VASP on r²SCAN's structures and spins, at each charge within 0.5 eV of the lowest in r²SCAN. HSE06's and rev-vdW-DF2's formation energies haven't been checked against measurements. HSE06's value rests on elemental Ni, and a hybrid is poorly suited to a magnetic metal.", "r²SCAN": {"program": "VASP, shifted towards our DFT code", "charge": -1, "energy_eV": 4.07}, "HSE06": {"program": "our DFT code", "charge": -1, "energy_eV": 3.9, "by_charge_with_fermi_level_at_valence_band_top_eV": {"+1": 4.21, "0": 4.62, "−1": 5.47, "−2": 7.75}}, "rev-vdW-DF2": {"program": "VASP, shifted towards our DFT code", "charge": -1, "energy_eV": 4.21}, "agreement": {"on_the_sign": "they agree", "spread_eV": 0.31, "spread_as_percent_of_the_mean_size": 8}}, "explaining_quantities": {"about": "These are for the first supercell, and the charges that came out stable, except those whose energy is only an estimate. Each functional relaxes from the last one's structure, and stops once it's predicted to gain under 8 meV more (16 in r²SCAN, after its first step), so distances may be a few hundredths of an Å off its own minimum, or still the last one's. One k-point can split bonds that should be equal, by as much as 6% for a soft centre in a narrow gap, and so a splitting of that size doesn't show a real distortion. A guest's move off its site may be false too. Orbitals are Kohn–Sham ones at the supercell's one k-point, which misses the band edges, and count from that functional's own valence-band top with no correction for the cell's charge, so they aren't transition levels. The nearest atoms needn't all be bonded.", "host_band_edges_on_r²SCAN's_structure_with_the_mean_potentials_aligned": {"r²SCAN": {"valence_band_top_eV": 0.0, "conduction_band_bottom_eV": 2.61}, "HSE06": {"valence_band_top_eV": -0.48, "conduction_band_bottom_eV": 2.66}}, "host_static_permittivity_in_r²SCAN_principal_values": [9.8, 9.8, 10.4], "r²SCAN": {"moments_and_shares": "within VASP's atomic spheres", "nearest_atoms_of_the_replaced_atom_Å": {"C": [1.89, 1.89, 1.89, 1.89]}, "by_charge": {"+2": {"nearest_atoms_Å": {"C": [1.9, 1.91, 1.91, 1.92]}, "guest_off_its_site_Å": 0.03, "largest_move_of_a_host_atom_Å": 0.05, "the_cell's_moment_μB": 0, "highest_filled_orbital": {"eV": -0.32, "percent_on_the_guest": 6}, "lowest_empty_orbital": {"eV": 0.38, "percent_on_the_guest": 47}}, "+1": {"nearest_atoms_Å": {"C": [1.92, 1.93, 1.93, 1.93]}, "guest_off_its_site_Å": 0.03, "largest_move_of_a_host_atom_Å": 0.07, "the_cell's_moment_μB": 1, "moment_on_the_guest_μB": 0.5, "highest_filled_orbital": {"eV": 0.18, "percent_on_the_guest": 42}, "lowest_empty_orbital": {"eV": 0.6, "percent_on_the_guest": 45}}, "0": {"nearest_atoms_Å": {"C": [1.94, 1.95, 1.95, 1.97]}, "guest_off_its_site_Å": 0.01, "largest_move_of_a_host_atom_Å": 0.07, "the_cell's_moment_μB": 2, "moment_on_the_guest_μB": 1.04, "highest_filled_orbital": {"eV": 0.41, "percent_on_the_guest": 38}, "lowest_empty_orbital": {"eV": 0.75, "percent_on_the_guest": 41}}, "-1": {"nearest_atoms_Å": {"C": [1.97, 1.97, 1.97, 1.99]}, "guest_off_its_site_Å": 0.01, "largest_move_of_a_host_atom_Å": 0.09, "the_cell's_moment_μB": 3, "moment_on_the_guest_μB": 1.49, "highest_filled_orbital": {"eV": 0.63, "percent_on_the_guest": 36}, "lowest_empty_orbital": {"eV": 1.78, "percent_on_the_guest": 67}}, "-2": {"nearest_atoms_Å": {"C": [2.0, 2.0, 2.01, 2.01]}, "guest_off_its_site_Å": 0.05, "largest_move_of_a_host_atom_Å": 0.16, "the_cell's_moment_μB": 2, "moment_on_the_guest_μB": 1.29, "highest_filled_orbital": {"eV": 1.6, "percent_on_the_guest": 66}, "lowest_empty_orbital": {"eV": 2.41, "percent_on_the_guest": 76}}}}, "HSE06": {"moments_and_shares": "Hirshfeld's and Voronoi's, in our DFT code", "nearest_atoms_of_the_replaced_atom_Å": {"C": [1.89, 1.89, 1.89, 1.89]}, "by_charge": {"+1": {"nearest_atoms_Å": {"C": [1.91, 1.93, 1.93, 1.93]}, "guest_off_its_site_Å": 0.04, "largest_move_of_a_host_atom_Å": 0.08, "the_cell's_moment_μB": 1, "moment_on_the_guest_μB": 0.8, "highest_filled_orbital": {"eV": -0.09, "percent_on_the_guest": 16}, "lowest_empty_orbital": {"eV": 1.04, "percent_on_the_guest": 24}}, "0": {"no_atom_moved_in_this_functional": true, "nearest_atoms_Å": {"C": [1.94, 1.95, 1.95, 1.97]}, "guest_off_its_site_Å": 0.01, "largest_move_of_a_host_atom_Å": 0.07, "the_cell's_moment_μB": 2, "moment_on_the_guest_μB": 1.33, "highest_filled_orbital": {"eV": 0.19, "percent_on_the_guest": 14}, "lowest_empty_orbital": {"eV": 1.13, "percent_on_the_guest": 19}}, "-1": {"no_atom_moved_in_this_functional": true, "nearest_atoms_Å": {"C": [1.97, 1.97, 1.97, 1.99]}, "guest_off_its_site_Å": 0.01, "largest_move_of_a_host_atom_Å": 0.09, "the_cell's_moment_μB": 3, "moment_on_the_guest_μB": 1.73, "highest_filled_orbital": {"eV": 0.4, "percent_on_the_guest": 12}, "lowest_empty_orbital": {"eV": 2.6, "percent_on_the_guest": 45}}, "-2": {"nearest_atoms_Å": {"C": [2.01, 2.01, 2.02, 2.03]}, "guest_off_its_site_Å": 0.04, "largest_move_of_a_host_atom_Å": 0.17, "the_cell's_moment_μB": 2, "moment_on_the_guest_μB": 1.52, "highest_filled_orbital": {"eV": 1.13, "percent_on_the_guest": 30}, "lowest_empty_orbital": {"eV": 3.44, "percent_on_the_guest": 32}}}}, "DD-RSH-CAM": {"moments_and_shares": "Hirshfeld's and Voronoi's, in our DFT code", "nearest_atoms_of_the_replaced_atom_Å": {"C": [1.89, 1.89, 1.89, 1.89]}, "by_charge": {"+1": {"nearest_atoms_Å": {"C": [2.0, 2.02, 2.03, 2.04]}, "guest_off_its_site_Å": 0.09, "largest_move_of_a_host_atom_Å": 0.2, "the_cell's_moment_μB": 1, "moment_on_the_guest_μB": 1.66, "highest_filled_orbital": {"eV": -0.24, "percent_on_the_guest": 1}, "lowest_empty_orbital": {"eV": 1.13, "percent_on_the_guest": 10}}, "0": {"nearest_atoms_Å": {"C": [1.96, 1.97, 1.99, 2.03]}, "guest_off_its_site_Å": 0.04, "largest_move_of_a_host_atom_Å": 0.12, "the_cell's_moment_μB": 2, "moment_on_the_guest_μB": 1.87, "highest_filled_orbital": {"eV": 0.05, "percent_on_the_guest": 8}, "lowest_empty_orbital": {"eV": 1.27, "percent_on_the_guest": 9}}, "-1": {"nearest_atoms_Å": {"C": [1.97, 1.98, 1.97, 1.99]}, "guest_off_its_site_Å": 0.0, "largest_move_of_a_host_atom_Å": 0.09, "the_cell's_moment_μB": 3, "moment_on_the_guest_μB": 2.1, "highest_filled_orbital": {"eV": 0.2, "percent_on_the_guest": 6}, "lowest_empty_orbital": {"eV": 3.21, "percent_on_the_guest": 47}}, "-2": {"nearest_atoms_Å": {"C": [2.04, 2.04, 2.04, 2.05]}, "guest_off_its_site_Å": 0.05, "largest_move_of_a_host_atom_Å": 0.2, "the_cell's_moment_μB": 2, "moment_on_the_guest_μB": 1.78, "highest_filled_orbital": {"eV": 0.74, "percent_on_the_guest": 17}, "lowest_empty_orbital": {"eV": 3.79, "percent_on_the_guest": 1}}}}}, "structure": {"host": {"relaxed_in": "r²SCAN", "relaxed_by": "our DFT code", "cell": {"a": 3.078, "c": 10.077}, "sites": [["Si", "2a", 0, 0, 0], ["Si", "2b", "1/3", "2/3", 0.2501], ["C", "2a", 0, 0, 0.1874], ["C", "2b", "1/3", "2/3", 0.4381]], "starting_structure": "a calculated one from the Alexandria database"}, "defect_in_r²SCAN": {"supercell_vectors_Å": [[0.0, 0.0, 10.077], [9.233, 5.331, 0.0], [0.0, 10.662, 0.0]], "the_16_nearest_atoms_from_the_guest_by_charge_Å": {"+2": [["C", 1.56, 0.89, -0.62], ["C", 0.02, -1.8, -0.63], ["C", -1.55, 0.92, -0.63], ["C", 0.02, 0.01, 1.92], ["Si", -3.08, -0.02, 0.04], ["Si", -1.56, -2.66, 0.04], ["Si", -1.51, 0.89, -2.54], ["Si", 0.02, -1.75, -2.54], ["Si", 1.53, 0.88, -2.54], ["Si", -1.51, 2.71, 0.04], ["Si", -1.56, 0.92, 2.52], ["Si", 1.59, -2.66, 0.04], ["Si", 0.02, -1.81, 2.52], ["Si", 1.53, 2.7, 0.04], ["Si", 3.11, -0.03, 0.04], ["Si", 1.59, 0.91, 2.52]], "+1": [["C", 1.55, 0.9, -0.68], ["C", -0.04, -1.82, -0.63], ["C", -1.6, 0.88, -0.64], ["C", -0.07, -0.04, 1.93], ["Si", 1.52, 0.87, 2.49], ["Si", 3.06, -0.03, 0.0], ["Si", 1.5, 2.66, 0.0], ["Si", -1.55, 2.67, 0.02], ["Si", 1.54, -2.67, 0.02], ["Si", -0.02, -1.77, -2.54], ["Si", 1.52, 0.88, -2.55], ["Si", -1.54, 0.87, -2.54], ["Si", -1.6, 0.87, 2.52], ["Si", -0.04, -1.82, 2.52], ["Si", -3.12, -0.04, 0.02], ["Si", -1.59, -2.68, 0.02]], "0": [["C", -0.04, -1.82, -0.67], ["C", -1.61, 0.88, -0.66], ["C", 1.59, 0.92, -0.65], ["C", -0.01, 0.01, 1.97], ["Si", 1.53, -2.65, 0.01], ["Si", -1.53, 2.66, 0.02], ["Si", 3.07, 0.0, 0.01], ["Si", 1.53, 2.66, 0.01], ["Si", 1.53, 0.89, -2.52], ["Si", -0.02, -1.77, 2.52], ["Si", 1.53, 0.89, 2.52], ["Si", -1.55, 0.88, 2.52], ["Si", -1.54, 0.87, -2.53], ["Si", -1.57, -2.67, 0.0], ["Si", -0.01, -1.77, -2.54], ["Si", -3.1, -0.02, 0.01]], "-1": [["C", 1.61, 0.93, -0.65], ["C", 0.0, -1.86, -0.65], ["C", -1.61, 0.93, -0.65], ["C", 0.0, 0.0, 1.99], ["Si", -3.07, 0.01, 0.0], ["Si", -1.53, -2.67, 0.0], ["Si", 0.0, -1.78, -2.5], ["Si", -1.54, 0.89, -2.5], ["Si", 1.55, 0.89, -2.5], ["Si", 1.54, 2.66, 0.0], ["Si", 1.53, -2.67, 0.0], ["Si", 3.08, 0.01, 0.0], ["Si", -1.54, 2.66, 0.0], ["Si", -1.53, 0.89, 2.52], ["Si", 0.0, -1.77, 2.52], ["Si", 1.53, 0.89, 2.52]], "-2": [["C", 0.01, -1.86, -0.73], ["C", -1.6, 0.94, -0.72], ["C", 1.62, 0.94, -0.71], ["C", 0.02, 0.02, 2.01], ["Si", 0.02, -1.74, 2.48], ["Si", -1.5, 0.89, 2.49], ["Si", -1.5, -2.65, -0.06], ["Si", -3.05, 0.03, -0.06], ["Si", 1.54, 0.89, 2.48], ["Si", 1.53, -2.65, -0.06], ["Si", -1.54, 2.65, -0.06], ["Si", 3.07, 0.03, -0.06], ["Si", 1.56, 2.65, -0.06], ["Si", 0.02, -1.77, -2.54], ["Si", -1.53, 0.9, -2.54], ["Si", 1.56, 0.9, -2.54]]}}}, "notes": {"on all the methods": ["Charges from +2 to −4 were calculated, in a supercell of 96 atoms whose images lie 10.1 Å apart. There, at one mean-value k-point, away from Γ, VASP relaxed 95 defect structures with PBEsol, and then, with r²SCAN, the best at each charge that the defect held. A relaxation stops, often at its first step in the second functional, once it is predicted to gain under 4 meV more in the first or 8 meV in the second (16 after its first step), and that gain is counted. One that runs out of steps may have up to 50 meV left. The size correction (after Kumagai and Oba) uses a static permittivity of 9.8 to 10.4 by axis. Of the structures in PBEsol, 20 began from random distortions on the reported site, at charges of +2, +1, 0, −1 and −2. Where PBEsol left other forms near the best there, the lowest few were relaxed in r²SCAN too. That stage found no clearly lower state that is counted. Each of two sites of Si had its own search through the charges. The numbers here are for the site Si2, on which the defect costs least in r²SCAN, to within 0.05 eV, at a charge of 0.", "The levels on the other site are only for information, and are from r²SCAN's energies in the first supercell, counted from HSE06's valence-band top. On Si1 it costs 0.07 eV more in mid-gap, and has (+2/+1) at 0.26 eV; (+1/0) at 0.80 eV; (0/−1) at 1.30 eV; (−1/−2) at 2.65 eV.", "Only the nearest neighbours are listed, so longer bonds may be left out.", "An element's sites are numbered in the order in which the structure lists them.", "Every value leaves out spin–orbit coupling, which in r²SCAN hardly changes the host's gap.", "The host was relaxed with its symmetry kept. On a coarser k-mesh that both codes took, VASP's gap with the supercell's PAW files differs from our DFT code's in HSE06 by +0.004 eV (+0.1%), and in DD-RSH-CAM by +0.027 eV (+0.8%).", "DD-RSH-CAM's share of exact exchange comes from the electronic permittivity in r²SCAN, and wasn't made self-consistent. Fitted to the screening in the random-phase approximation on r²SCAN's bands, its inverse range is 1.45 Å⁻¹.", "The search can still miss a lower structure. In 91 settled defects of a random sample, twelve further random starting structures at each charge that they held lowered the least energy at some Fermi level by over 0.1 eV in 11, in r²SCAN's first supercell. The median of those falls was 0.4 eV (17% of the gap), and the largest 1.9 eV. Counting unstable charges too, 27 of 424 states fell by over 0.1 eV. This record's values include no such further random structures.", "To scale any error here, 0.1 eV is 3.2% of this crystal's gap in HSE06. The tests and other runs of ours that the methods' notes cite mostly used earlier builds of the programs."], "on r²SCAN": ["Aligned by the mean electrostatic potential, HSE06's valence-band top lies 0.48 eV below r²SCAN's, and its conduction-band bottom 0.05 eV above r²SCAN's, whose gap is 2.61 eV with the supercell's settings. Unless it is said below, a deep level stays put while those edges move, so its depth changes by that edge's shift.", "With r²SCAN, VASP also relaxed the states that are stable or nearly so in a larger supercell, of 184 atoms whose images lie 13.0 Å apart, and corrected them likewise. That changed their energies by −0.09 eV at +2, −0.01 eV at +1, +0.02 eV at 0, −0.03 eV at −1 and −0.04 eV at −2. The results include those changes, while the structures and the relaxation that follows a capture are the first cell's. Any other charge takes the change of the nearest one that was repeated. Counting from the valence-band top, the first cell alone gave (+2/+1) at 0.26 eV; (+1/0) at 0.80 eV; (0/−1) at 1.31 eV; (−1/−2) at 2.65 eV.", "At a charge of −2, with two unpaired electrons and 80% of the atoms' spin on one Ni, it has 4 C at 2.00 Å, where Si had 4 C at 1.89 Å. At a charge of −1, with three unpaired electrons and 67% of the atoms' spin on one Ni, it has 4 C at 1.98 Å, where Si had 4 C at 1.89 Å. At a charge of 0, with two unpaired electrons and 67% of the atoms' spin on one Ni, it has 4 C at 1.95 Å, where Si had 4 C at 1.89 Å. At a charge of +1, with one unpaired electron and 61% of the atoms' spin on one Ni, it has 4 C at 1.93 Å, where Si had 4 C at 1.89 Å. At a charge of +2, it has 4 C at 1.91 Å, where Si had 4 C at 1.89 Å.", "At a charge of 0 the defect can capture an electron from the conduction-band bottom, which frees 1.87 eV. The atoms then move, by 0.6 amu^½ Å in mass-weighted distance, and give 0.27 eV to phonons, so the emission peaks at 1.61 eV. Of that relaxation, 0.09 eV is the correction for the cell's size, mostly for the ions' polarisation beyond it. The motion and its forces are only those within the cell. By the forces that set off that motion, the phonons' mean energy is 85 meV, and so the Huang–Rhys factor is 3.1. That makes the band 0.36 eV wide at half its height in the cold, and 0.37 eV at 300 K. The two states' parabolas cross 2.4 eV up, which is the classical barrier to capture without light. Any error in HSE06's gap passes into these energies. Stiff modes rule the phonons' mean energy, so the Huang–Rhys factor is a lower bound. This isn't the light of a transition within Ni's own d or f shells, which wasn't calculated. In our tests of an earlier version of this method in GaN, emission peaks were 0.15 to 0.9 eV too low, or 4 to 26% of its gap.", "Where Ni has a partly filled d or f shell, its levels are less sure, since r²SCAN misplaces such a shell.", "With the Fermi level at the valence-band top, the formation energy is 16.27 eV at a charge of −4. By these runs that charge is never stable, and in a larger cell the defect may not keep it.", "The size correction reaches 1.9 eV in the first supercell, so the energy at a charge of −3 is less sure. The level (+2/+1) lies inside r²SCAN's own valence band, and would leave the gap if it moved with that edge to HSE06's. HSE06 often makes so wide a gap too narrow, by a few tenths of an eV or, in the widest, by over 2 eV, so levels may lie further from one edge or both than is given, and one just inside the true gap may be missed. The edges' error also passes into the formation energies of charged states, and of those with a shallow or localised carrier.", "The chemical potentials rest on energies at 0 K in r²SCAN, by our DFT code, of the elements, the host and any competing phases, each relaxed within its symmetry and searched for lower magnetic states in small cells. Those phases were picked from lists of known and predicted crystals by earlier calculations and learned potentials' estimates, so one may have been missed. Unmeasured cells that seem to be only the host with a little of the guest weren't counted."], "on HSE06": ["Our DFT code then relaxed the perfect cell and seven of the defect's structures in HSE06, on the same lattice. The perfect cell's atoms hardly moved. The valence-band top and the gap of 3.14 eV are HSE06's by our DFT code for the crystal's own cell, whose atoms were relaxed likewise, but on a k-mesh and with its symmetry kept. That hardly changed the gap.", "At each structure's end our DFT code searched for a lower electronic state, with the net spin free. The atoms were held in that search, so it can miss a state that is lower only once they have moved. At a charge of −4 it found a state 0.14 eV lower, with a net moment of 2.0 μB, which isn't counted, since a carrier is in a band or a wide orbital there, which gains too much by exchange with itself in so small a cell.", "With r²SCAN, VASP also relaxed the states that are stable or nearly so in a larger supercell, of 184 atoms whose images lie 13.0 Å apart, and corrected them likewise. That changed their energies by −0.09 eV at +2, −0.01 eV at +1, +0.02 eV at 0, −0.03 eV at −1 and −0.04 eV at −2. HSE06 wasn't run in that cell, and its energies at those charges are given the same changes. Any other charge takes the change of the nearest one that was repeated.", "As the Fermi level rises through the gap, the defect's charge goes from +1 to 0, then −1, then −2. (+1/0) lies 0.41 eV above the valence-band top and 2.73 eV below the conduction-band bottom. (0/−1) lies 0.85 eV above the valence-band top and 2.29 eV below the conduction-band bottom. (−1/−2) lies 2.28 eV above the valence-band top and 0.86 eV below the conduction-band bottom.", "Counting from the valence-band top, the study from r²SCAN's energies, in the same gap, has (+2/+1) at 0.34 eV; (+1/0) at 0.82 eV; (0/−1) at 1.26 eV; (−1/−2) at 2.64 eV.", "At a charge of −2, with two unpaired electrons and 76% of the atoms' spin on one Ni, it has 4 C at 2.02 Å, where Si had 4 C at 1.89 Å. At a charge of −1, with three unpaired electrons and 58% of the atoms' spin on one Ni, it has 4 C at 1.98 Å, where Si had 4 C at 1.89 Å. At a charge of 0, with two unpaired electrons and 62% of the atoms' spin on one Ni, it has 4 C at 1.95 Å, where Si had 4 C at 1.89 Å. At a charge of +1, with one unpaired electron and 59% of the atoms' spin on one Ni, it has 4 C at 1.93 Å, where Si had 4 C at 1.89 Å.", "The defect's own relaxation in HSE06 gained 0.01 eV at +2, 0.01 eV at +1, 0.00 eV at 0, 0.00 eV at −1, 0.02 eV at −2, 0.02 eV at −3 and 0.01 eV at −4.", "At a charge of −2 the defect can capture a hole from the valence-band top, which frees 2.28 eV. The atoms then move, by 0.6 amu^½ Å in mass-weighted distance, and give 0.30 eV to phonons, so the emission peaks at 1.98 eV. Of that relaxation, 0.10 eV is the correction for the cell's size, mostly for the ions' polarisation beyond it. The motion and its forces are only those within the cell. By the forces that set off that motion, the phonons' mean energy is 91 meV, and so the Huang–Rhys factor is 3.2. That makes the band 0.39 eV wide at half its height in the cold, and 0.40 eV at 300 K. The two states' parabolas cross 3.3 eV up, which is the classical barrier to capture without light. Any error in HSE06's gap passes into these energies. Stiff modes rule the phonons' mean energy, so the Huang–Rhys factor is a lower bound. This isn't the light of a transition within Ni's own d or f shells, which wasn't calculated. This hybrid's light, as it's calculated here, wasn't checked against measurement.", "Where Ni has a partly filled d or f shell, its levels are less sure, since its starting structures and spins come from semilocal functionals, and a hybrid too can misplace such a shell.", "HSE06 often makes so wide a gap too narrow, by a few tenths of an eV or, in the widest, by over 2 eV, so levels may lie further from one edge or both than is given, and one just inside the true gap may be missed."], "on DD-RSH-CAM": ["Our DFT code then relaxed the perfect cell and eight of the defect's structures in DD-RSH-CAM, on the same lattice. The perfect cell's atoms hardly moved. The valence-band top and the gap of 3.34 eV are DD-RSH-CAM's by our DFT code for the crystal's own cell, whose atoms were relaxed likewise, but on a k-mesh and with its symmetry kept. That hardly changed the gap. DD-RSH-CAM's share of exact exchange falls from 100% at short range to 15% at long range, which is the inverse of the crystal's electronic permittivity, and is half way between at 0.3 Å.", "At each structure's end our DFT code searched for a lower electronic state, with the net spin free. The atoms were held in that search, so it can miss a state that is lower only once they have moved. At a charge of +2 the state that counts is that search's, with opposed moments and no net spin, and lies 0.89 eV below the state with no net spin from which the search began, which is part of its gain on relaxing. At a charge of −4 it found a state 1.53 eV lower, with a net moment of 0.0 μB, which isn't counted, since a carrier is in a band or a wide orbital there, which gains too much by exchange with itself in so small a cell.", "At a charge of +2 the defect was also relaxed from the structure and spin that it has in HSE06, which gave no clearly lower state that it holds tightly.", "With r²SCAN, VASP also relaxed the states that are stable or nearly so in a larger supercell, of 184 atoms whose images lie 13.0 Å apart, and corrected them likewise. That changed their energies by −0.09 eV at +2, −0.01 eV at +1, +0.02 eV at 0, −0.03 eV at −1 and −0.04 eV at −2. DD-RSH-CAM wasn't run in that cell, and its energies at those charges are given the same changes. Any other charge takes the change of the nearest one that was repeated.", "As the Fermi level rises through the gap, the defect's charge goes from +1 to 0, then −1, then −2. (+1/0) lies 0.45 eV above the valence-band top and 2.89 eV below the conduction-band bottom. (0/−1) lies 0.78 eV above the valence-band top and 2.56 eV below the conduction-band bottom. (−1/−2) lies 1.94 eV above the valence-band top and 1.40 eV below the conduction-band bottom.", "Counting from the valence-band top, the study from r²SCAN's energies, in HSE06's gap of 3.1 eV, has (+2/+1) at 0.34 eV; (+1/0) at 0.82 eV; (0/−1) at 1.26 eV; (−1/−2) at 2.64 eV. That puts (+2/+1) 2.79 eV, (+1/0) 2.32 eV, (0/−1) 1.87 eV and (−1/−2) 0.49 eV below HSE06's conduction-band bottom.", "At a charge of −2, with two unpaired electrons and 89% of the atoms' spin on one Ni, it has 4 C at 2.04 Å, where Si had 4 C at 1.89 Å. At a charge of −1, with three unpaired electrons and 70% of the atoms' spin on one Ni, it has 4 C at 1.98 Å, where Si had 4 C at 1.89 Å. At a charge of 0, with two unpaired electrons and 63% of the atoms' spin on one Ni, it has 4 C at 1.96 to 2.03 Å, where Si had 4 C at 1.89 Å. At a charge of +1, with one unpaired electron and 48% of the atoms' spin on one Ni, it has 4 C at 2.00 to 2.04 Å, where Si had 4 C at 1.89 Å.", "In DD-RSH-CAM some of the charge is in a band at a charge of −3, so that state is left out.", "The defect's own relaxation in DD-RSH-CAM gained 0.90 eV at +2, 0.20 eV at +1, 0.06 eV at 0, 0.01 eV at −1, 0.07 eV at −2 and 0.06 eV at −4.", "At a charge of −2 the defect can capture a hole from the valence-band top, which frees 1.94 eV. The atoms then move, by 0.7 amu^½ Å in mass-weighted distance, and give 0.38 eV to phonons, so the emission peaks at 1.57 eV. Of that relaxation, 0.10 eV is the correction for the cell's size, mostly for the ions' polarisation beyond it. The motion and its forces are only those within the cell. By the forces that set off that motion, the phonons' mean energy is 89 meV, and so the Huang–Rhys factor is 4.2. That makes the band 0.43 eV wide at half its height in the cold, and 0.44 eV at 300 K. The two states' parabolas cross 1.6 eV up, which is the classical barrier to capture without light. Any error in DD-RSH-CAM's gap passes into these energies. Stiff modes rule the phonons' mean energy, so the Huang–Rhys factor is a lower bound. This isn't the light of a transition within Ni's own d or f shells, which wasn't calculated. This hybrid's light, as it's calculated here, wasn't checked against measurement.", "Where Ni has a partly filled d or f shell, its levels are less sure, since its starting structures and spins come from semilocal functionals, and a hybrid too can misplace such a shell.", "The search can miss holes that are trapped on separate anions, and the hybrid was given a further start for them only where its notes say so, on one choice of atoms. So a state with several holes may lie lower than any here, by some tenths of an eV or more, which would move or add levels on the valence band's side."]}, "run_times": ["HSE06 single point, with a search for lower states, in our DFT code (96 atoms): 147 s on 8 vCPUs (AMD EPYC).", "HSE06 relaxation, with a search for lower states, in our DFT code (96 atoms): 65 s on 8 vCPUs (AMD EPYC).", "HSE06 band edges of the host in our DFT code, 2 runs (8 atoms): 6 to 9 s each on 16 vCPUs (AMD EPYC).", "HSE06 relaxation of the host's own cell in our DFT code (8 atoms): 11 s on 8 vCPUs (AMD EPYC).", "HSE06 relaxation, with a search for lower states, in our DFT code, 7 runs (96 atoms): 14 to 61 s each on one H200.", "DD-RSH-CAM single point, with a search for lower states, in our DFT code (96 atoms): 237 s on 8 vCPUs (AMD EPYC).", "DD-RSH-CAM relaxation, with a search for lower states, in our DFT code (96 atoms): 75 s on 8 vCPUs (AMD EPYC).", "DD-RSH-CAM band edges of the host in our DFT code, 2 runs (8 atoms): 7 to 9 s each on 16 vCPUs (AMD EPYC).", "DD-RSH-CAM relaxation of the host's own cell in our DFT code (8 atoms): 19 s on 8 vCPUs (AMD EPYC).", "DD-RSH-CAM relaxation, with a search for lower states, in our DFT code, 8 runs (96 atoms): 28 to 75 s each on one H200.", "HSE06 single point, with a search for lower states, in our DFT code (96 atoms): 16 s on one H200.", "DD-RSH-CAM single point, with a search for lower states, in our DFT code (96 atoms): 31 s on one H200.", "HSE06 single point of a reference in our DFT code, 2 runs (1 to 2 atoms): 7 to 65 s each on 8 vCPUs (AMD EPYC).", "r²SCAN single point, with a search for lower states, in our DFT code, 6 runs (96 atoms): 35 to 140 s each on 8 vCPUs (AMD EPYC, Intel Xeon).", "r²SCAN single point of a reference in our DFT code, 2 runs (1 to 2 atoms): 2 to 4 s each on 8 vCPUs (AMD EPYC).", "G₀W₀ of the host in our DFT code (8 atoms): 8 s on 16 vCPUs (AMD EPYC).", "G₀W₀ of a doped supercell in our DFT code (96 atoms): 49 s on 16 vCPUs (AMD EPYC)."]}